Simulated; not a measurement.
{"formula": "K2Zn(SeO3)2", "space_group": "R-3m", "property": "relaxed structure and formation energy", "method": {"name": "r²SCAN", "program": "dft", "known_error": "On oxides and halides in our tests, it missed measured formation enthalpies by 0.07 eV per atom and volumes by 1% on average. Its competing phases and elements may have used any of our builds. Put on one zero, their energies agreed within 0.13 meV per atom in nine of ten, but about one magnetic run in fifty ended in another state."}, "notes": ["A learned potential took the relaxation's first steps, and DFT finished it. No distortion of lower symmetry was looked for, except any that an order of spins or orbitals brings, so the crystal may be unstable against one.", "The hull is built from a list of measured and predicted phases of these elements, in the same method. Most of those were relaxed by a learned potential and then loosely by DFT, which in a few left the potential's cell as it was.", "The formation energy is relative to bcc K, hcp Zn, trigonal Se and O₂ molecules.", "Our list of phases has no other structure of this formula, so none was compared.", "The gap in r²SCAN is typically 20 to 30% too narrow, by our tests."], "structure": {"cell": {"a": 5.527, "c": 18.518}, "sites": [["K", "6c", 0, 0, 0.1942], ["Zn", "3a", 0, 0, 0], ["Se", "6c", 0, 0, 0.3687], ["O", "18h", 0.1611, 0.8389, 0.5925]], "relaxed_in": "r²SCAN", "before_relaxation": {"source": "a calculated one from the Open Quantum Materials Database", "space_group": "R-3m", "cell": {"a": 5.554, "c": 18.355}, "sites": [["K", "6c", 0, 0, 0.1956], ["Zn", "3a", 0, 0, 0], ["Se", "6c", 0, 0, 0.3702], ["O", "18h", 0.1625, 0.8375, 0.5903]]}}, "values": {"formation_energy_eV_per_atom": -1.439, "energy_above_hull_meV_per_atom": 0, "cohesive_energy_eV_per_atom": 3.74, "band_gap_eV": 4.87, "gap_is_direct": false, "least_direct_gap_eV": 5.0, "density_g_per_cm3": 4.04, "volume_Å3_per_atom": 14.85, "magnetic_order": "none", "dimensions_of_bonding": 3, "is_polar": false, "nearest_neighbours_Å": {"Se–O": 1.7, "Zn–O": 2.15, "K–O": 2.77}, "neighbours": {"K": "9 O (3 at 2.77 and 6 at 3.02 Å) and 1 Se at 3.23 Å [3 more Se at 3.73 Å]", "Zn": "6 O at 2.15 Å [ZnO₆ octahedron, angles 83 to 97°]", "Se": "3 O at 1.70 Å and 1 K at 3.23 Å", "O": "1 Se at 1.70 Å, 1 Zn at 2.15 Å (Se–O–Zn 115°) and 3 K (1 at 2.77 and 2 at 3.02 Å)"}, "shortest_distances_of_other_pairs_Å": {"K–K": 3.35, "K–Zn": 3.6}, "lowest_mixture_of_other_formulas": [{"formula": "K2Zn3(SeO3)4", "space_group": "C2/c", "share_of_atoms": 0.636, "formation_energy_eV_per_atom": -1.333, "structure_is_from": "the Materials Project"}, {"formula": "K2SeO3", "space_group": "P-3", "share_of_atoms": 0.364, "formation_energy_eV_per_atom": -1.605, "structure_is_by_analogy": true}], "energy_above_that_mixture_meV_per_atom": -8}, "notes_on_the_results": {"notes": ["Through its 6 O, Zn shares corners with 6 Se. Through its 3 O, Se shares corners with 3 Zn. That count leaves out K.", "The relaxed crystal is itself among the listed phases, one built by analogy with a form of K₂CoSe₂O₆.", "No moments survive from a start with parallel spins.", "The band gap is indirect, from a point near k = (0.35, 0.3, 0.52) to Γ. The least direct gap lies at a point near k = (0.35, 0.3, 0.52). Here k is in the reciprocal axes of the conventional cell."]}, "run_times": {"relaxation_and_ground_state": ["The learned potential PET-MAD, first guess at the structure, which DFT may not use (11 atoms): 15 s on 4 vCPUs (AMD EPYC).", "r²SCAN single point, 2 runs (11 atoms): 5 s (4×4×4 k-mesh, spin-polarised) and 8 s (245 k-points) on 4 vCPUs (AMD EPYC).", "r²SCAN relaxation (11 atoms, 4×4×4 k-mesh, 7 steps): 9 s on 4 vCPUs (AMD EPYC).", "r²SCAN single point with band energies, 3 runs (11 atoms, 4×4×4 k-mesh): from 5 s (bands at 19 k-points) to 12 s (bands at 51 k-points) on 4 vCPUs, summing to 26 s.", "Together these used 4.2 vCPU-minutes."]}}